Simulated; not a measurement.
{"formula": "Ca3Pd4Bi8", "space_group": "Pbam", "property": "Bader charges", "method": {"name": "r²SCAN+rVV10, with Bader's analysis of the density", "program": "our DFT code", "known_error": "In our tests on over 100 crystals, our DFT code's and VASP's mean charges of an element differed by 0.01 e in the median, and by about 0.3 e at most, in perchlorates, where our DFT code's match a calculation with all the electrons."}, "notes": ["Sites are numbered by element in the order of the structure's list, and are given only where an element's atoms differ by 0.05 e or more.", "A Bader charge is not an oxidation state: in a salt it's usually smaller, and in an alloy it also counts how the atoms share the space.", "Our own script averages the atoms' charges, and gives any maximum of the density on a bond between two like atoms of a non-metal or metalloid to those atoms.", "Electrons between the atoms, as in an electride, count as an atom's unless the density has a maximum there.", "The values leave out spin–orbit coupling."], "structure": {"cell": {"a": 10.841, "b": 17.048, "c": 4.173}, "sites": [["Ca", "2a", 0, 0, 0], ["Ca", "4g", 0.1415, 0.3005, 0], ["Pd", "4g", 0.072, 0.8243, 0], ["Pd", "4h", 0.0454, 0.4217, 0.5], ["Bi", "4g", 0.1287, 0.5379, 0], ["Bi", "4h", 0.1053, 0.1439, 0.5], ["Bi", "4h", 0.1106, 0.7137, 0.5], ["Bi", "4h", 0.1966, 0.9137, 0.5]], "relaxed_in": "r²SCAN+rVV10", "starting_structure": "a measured one from the Crystallography Open Database"}, "values": {"mean_charges_e": {"Ca": 1.39, "Pd": -0.73, "Bi": -0.16}, "charges_of_unlike_sites_e": {"Pd1": -0.78, "Pd2": -0.69, "Bi1": 0.19, "Bi2": -0.41, "Bi3": -0.04, "Bi4": -0.36}, "mean_basin_volumes_Å3": {"Ca": 14.5, "Pd": 21.9, "Bi": 31.8}}, "ground_state": {"method": "r²SCAN+rVV10", "program": "our DFT code", "energy_above_hull_meV_per_atom": 0, "magnetic_order": "none"}, "run_times": {"this_property": ["Our DFT code, r²SCAN+rVV10 single point with Bader charges (30 atoms, 144 k-points): 72 s on 16 vCPUs (AMD EPYC)."]}}